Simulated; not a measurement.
{"formula": "WO3", "space_group": "P2_1/c", "property": "a dopant's or impurity's charge states, levels and formation energy", "of": {"defect": "interstitial N"}, "series": ["Guests between the atoms in WO3 (P2_1/c)", "N between the atoms in different crystals"], "results": {"r²SCAN": {"method": {"name": "r²SCAN supercell at one k-point, searched from several starting structures in PBEsol, corrected for its size, and set against HSE06's band edges, with the energies of the states that are stable or nearly so from a larger supercell of 160 atoms", "program": "VASP 6.6.1 for the supercells and the alignment of the band edges, and our DFT code for the host's permittivities, gap in HSE06 and competing phases, with our own scripts for the search, the relaxations and the size correction", "known_error": "As it's run here, against 10 measured levels of interstitials (all in Si or Ge), this method was 0.08 eV off on average, or 7% of the gap (18% at worst), where guessing mid-gap is 27% off. Any that it didn't find in the gap (2) count as at its edge. That passed our mark. The tests of the method as it's run here weren't blind: the calculation, and our rules for which values count, were refined after results on those cases had been seen, though nothing was fitted to them. Formation energies were checked only for 8 interstitial 3d metals in Si, and were 0.43 eV (16%) from measured ones on average, and mostly too low.", "formation_energies": "They are VASP's, all lowered by 0.07 eV, which is our DFT code's difference from it on single points at a charge of +3, each with its own elements. That is because VASP's PAW files here are lighter. At a charge of 0 the shifted energy still lies about 0.16 eV below our DFT code's."}, "values": {"host_band_gap_in_HSE06_eV": 3.1, "stable_charges": [5, 3, 1, 0], "further_charges_may_be_stable": true, "transition_levels": [{"charges": "+5/+3", "above_valence_band_eV": 1.23, "below_conduction_band_eV": 1.88}, {"charges": "+3/+1", "above_valence_band_eV": 2.12, "below_conduction_band_eV": 0.99}, {"charges": "+1/0", "above_valence_band_eV": 2.44, "below_conduction_band_eV": 0.66}], "formation_energy_with_fermi_level_at_valence_band_top_eV": {"+5": -4.58, "+3": -2.12, "+2": 0.44, "+1": 2.11, "0": 4.55, "-1": 7.73}, "formation_energy_with_fermi_level_in_mid_gap_eV": 2.53, "growth_for_these_energies": {"favours_the_defect": "most", "chemical_potentials_from_elements_at_0_K_eV": {"N": -1.03}, "in_equilibrium_with": ["N₂ gas at 1000 K and 1 bar"]}, "unpaired_electrons": {"+5": 0, "+3": 0, "+1": 0, "0": 1}}, "bader_charges": {"method": "Bader's partition of r²SCAN's density in our DFT code, on VASP's structures and spins, in units of e. They are usually much smaller than formal charges.", "by_the_cell's_charge": {"+5": {"guest": 0.94, "nearest_neighbours": [{"element": "O", "count": 3, "mean_charge": -0.53, "in_the_perfect_crystal": -1.04}]}, "+3": {"guest": 0.63, "nearest_neighbours": [{"element": "O", "count": 2, "mean_charge": -0.65, "in_the_perfect_crystal": -1.05}]}, "+1": {"guest": -0.09, "nearest_neighbours": [{"element": "O", "count": 1, "mean_charge": -0.37, "in_the_perfect_crystal": -1.09}]}, "0": {"guest": -0.41, "nearest_neighbours": [{"element": "O", "count": 1, "mean_charge": -0.5, "in_the_perfect_crystal": -1.09}]}}}, "second_code": {"method": "Our DFT code repeated the stable states in r²SCAN as single points on VASP's structures and spins, with its own PAW files and its own energies of the elements. It then searched each for a lower electronic state, with the spin free and the atoms held. The structures, the band edges, any change in a larger supercell and any hydrogen-like estimate are taken from the first calculation, so those aren't checked.", "levels_above_valence_band": {"(+3/+1)": {"VASP_eV": 2.12, "dft_eV": 2.16, "difference_as_percent_of_the_gap": 1.3}, "(+1/0)": {"VASP_eV": 2.44, "dft_eV": 2.53, "difference_as_percent_of_the_gap": 2.7}}, "formation_energy_from_the_elements_in_mid_gap": {"VASP_eV": 1.57, "dft_eV": 1.5, "difference_as_percent": -4.5}, "search_by_charge": {"+5": "It found no state more than 0.05 eV lower.", "+3": "It found no state more than 0.05 eV lower.", "+1": "It found no state more than 0.05 eV lower.", "0": "It found no state more than 0.05 eV lower."}}, "g0w0": {"method": "Our DFT code ran G₀W₀ from r²SCAN, without spin–orbit coupling, on the host's own cell, with a k-mesh of 3×3×2, and on the defect's closed shells, with the supercell's 64 sites and one k-point. A closed shell's quasiparticle gives the level with the atoms held, and our own code corrects that for the cell's size, taking its charge as a point. VASP's energy of the relaxation that follows is added where an electron leaves, and subtracted where one arrives. A level that takes several electrons at once is the mean of its steps. These levels weren't converged in the cell's size or checked against measurements, and a d or f level can depend strongly on the functional from which G₀W₀ starts.", "host's_gap_eV": 3.21, "levels": {"(+3/+1)": {"r²SCAN's_level_as_percent_of_HSE06's_gap": 68, "no_value_in_G₀W₀": "Some of the charge went to a band."}, "(+1/0)": {"r²SCAN's_level_as_percent_of_HSE06's_gap": 79, "G₀W₀'s_level_above_its_valence_band_eV": 2.67, "as_percent_of_its_gap": 83, "steps": [{"from_charge": 1, "to_charge": 0, "G₀W₀'s_level_with_the_atoms_held_eV": 3.43, "r²SCAN's_relaxation_energy_in_the_first_supercell_eV": 1.08, "change_in_a_larger_supercell_eV": 0.32}]}}}}, "HSE06": {"method": {"name": "HSE06 supercell at one k-point, with the atoms relaxed from where r²SCAN left them after a search in PBEsol, and corrected for its size, with r²SCAN's changes of energy in a larger supercell of 160 atoms", "program": "Our DFT code, after the semilocal runs in VASP 6.6.1, with our own scripts for the search, the relaxations and the size correction", "known_error": "As it's run here, against 9 measured levels of interstitials (all in Si or Ge), this method was 0.13 eV off on average, or 12% of the gap (28% at worst), where guessing mid-gap is 26% off. Any that it didn't find in the gap (2) count as at its edge. That missed our pass mark, since it lacked over a fifth of the levels. It gave no value for 1 more. The tests of the method as it's run here weren't blind: the calculation, and our rules for which values count, were refined after results on those cases had been seen, though nothing was fitted to them."}, "values": {"host_band_gap_eV": 3.17, "stable_charges": null, "transition_levels": [{"charges": "+5/+3", "above_valence_band_eV": null, "below_conduction_band_eV": null}, {"charges": "+3/+1", "above_valence_band_eV": null, "below_conduction_band_eV": null}, {"charges": "+1/0", "above_valence_band_eV": null, "below_conduction_band_eV": null}]}}, "DD-RSH-CAM": {"method": {"name": "DD-RSH-CAM supercell at one k-point, with the atoms relaxed from where r²SCAN left them after a search in PBEsol, and corrected for its size, with r²SCAN's changes of energy in a larger supercell of 160 atoms", "program": "Our DFT code, after the semilocal runs in VASP 6.6.1, with our own scripts for the search, the relaxations and the size correction", "known_error": "As it's run here, against 9 measured levels of interstitials (all in Si or Ge), this method was 0.23 eV off on average, or 20% of the gap (54% at worst), and mostly too high, where guessing mid-gap is 26% off. Any that it didn't find in the gap (2) count as at its edge. That missed our pass mark, since it lacked over a fifth of the levels. It gave no value for 1 more. The tests of the method as it's run here weren't blind: the calculation, and our rules for which values count, were refined after results on those cases had been seen, though nothing was fitted to them."}, "values": {"host_band_gap_eV": 3.86, "stable_charges": null, "transition_levels": [{"charges": "+5/+3", "above_valence_band_eV": null, "below_conduction_band_eV": null}, {"charges": "+3/+1", "above_valence_band_eV": null, "below_conduction_band_eV": null}, {"charges": "+1/0", "above_valence_band_eV": null, "below_conduction_band_eV": null}]}}}, "agreement": "This defect has settled charges or levels only in r²SCAN, so no other functional confirms them.", "formation_energy_from_the_elements_in_mid_gap": {"about": "The guest comes from its element at 0 K, and any atom that it replaces returns to its own, so no compound limits their chemical potentials. The Fermi level is in the middle of HSE06's gap, and each method has its own lowest charge there. The elements have r²SCAN's structures and magnetic orders in each method, but for weak moments and moves worth under 0.05 eV, and any change that r²SCAN found in a larger supercell is added in each. Unless it's noted otherwise, the r²SCAN and rev-vdW-DF2 values are VASP's, shifted by our DFT code's difference from it on single points in r²SCAN. The HSE06 value comes from the same code and supercells as its levels, with no dispersion forces. The rev-vdW-DF2 value comes from single points in VASP on r²SCAN's structures and spins, at each charge within 0.5 eV of the lowest in r²SCAN. HSE06's and rev-vdW-DF2's formation energies haven't been checked against measurements.", "r²SCAN": {"program": "VASP, shifted towards our DFT code", "charge": 3, "energy_eV": 1.5}, "HSE06": {"no_value": "It isn't settled in this method."}, "rev-vdW-DF2": {"program": "VASP, shifted towards our DFT code", "charge": 3, "energy_eV": 1.16}, "agreement": {"on_the_sign": "they agree", "spread_eV": 0.34, "spread_as_percent_of_the_mean_size": 26}}, "explaining_quantities": {"about": "These are for the first supercell, and the charges that came out stable, except those whose energy is only an estimate. Each functional relaxes from the last one's structure, and stops once it's predicted to gain under 8 meV more (16 in r²SCAN, after its first step), so distances may be a few hundredths of an Å off its own minimum, or still the last one's. One k-point can split bonds that should be equal, by as much as 6% for a soft centre in a narrow gap, and so a splitting of that size doesn't show a real distortion. A guest's move off its site may be false too. Orbitals are Kohn–Sham ones at the supercell's one k-point, which misses the band edges, and count from that functional's own valence-band top with no correction for the cell's charge, so they aren't transition levels. The nearest atoms needn't all be bonded.", "host_band_edges_on_r²SCAN's_structure_with_the_mean_potentials_aligned": {"r²SCAN": {"valence_band_top_eV": 0.0, "conduction_band_bottom_eV": 2.1}, "HSE06": {"valence_band_top_eV": -0.67, "conduction_band_bottom_eV": 2.43}}, "host_static_permittivity_in_r²SCAN_principal_values": [10.3, 37.6, 60.6], "r²SCAN": {"moments_and_shares": "within VASP's atomic spheres", "by_charge": {"+5": {"nearest_atoms_Å": {"O": [1.24, 1.25, 1.3], "W": [2.76]}, "largest_move_of_a_host_atom_Å": 0.61, "the_cell's_moment_μB": 0, "highest_filled_orbital": {"eV": 0.3, "percent_on_the_guest": 0}, "lowest_empty_orbital": {"eV": 2.26, "percent_on_the_guest": 4}}, "+3": {"nearest_atoms_Å": {"O": [1.27, 1.29, 2.47, 2.71]}, "largest_move_of_a_host_atom_Å": 0.75, "the_cell's_moment_μB": 0, "highest_filled_orbital": {"eV": 0.09, "percent_on_the_guest": 0}, "lowest_empty_orbital": {"eV": 2.22, "percent_on_the_guest": 17}}, "+1": {"nearest_atoms_Å": {"O": [1.2, 2.62], "W": [2.22, 2.25]}, "largest_move_of_a_host_atom_Å": 1.55, "the_cell's_moment_μB": 0, "highest_filled_orbital": {"eV": 1.07, "percent_on_the_guest": 18}, "lowest_empty_orbital": {"eV": 2.18, "percent_on_the_guest": 31}}, "0": {"nearest_atoms_Å": {"O": [1.28, 2.6], "W": [2.02, 2.08]}, "largest_move_of_a_host_atom_Å": 1.35, "the_cell's_moment_μB": 1, "moment_on_the_guest_μB": 0.33, "highest_filled_orbital": {"eV": 1.13, "percent_on_the_guest": 36}, "lowest_empty_orbital": {"eV": 2.4, "percent_on_the_guest": 0}}}}, "HSE06": {"moments_and_shares": "Hirshfeld's and Voronoi's, in our DFT code", "by_charge": {"+5": {"is_settled": false, "nearest_atoms_Å": {"O": [1.22, 1.22, 1.26], "W": [2.75]}, "largest_move_of_a_host_atom_Å": 0.64, "the_cell's_moment_μB": 0, "highest_filled_orbital": {"eV": 0.27, "percent_on_the_guest": 0}, "lowest_empty_orbital": {"eV": 3.41, "percent_on_the_guest": 0}}, "+3": {"is_settled": false, "nearest_atoms_Å": {"O": [1.23, 1.27, 2.44, 2.67]}, "largest_move_of_a_host_atom_Å": 0.76, "the_cell's_moment_μB": 0, "highest_filled_orbital": {"eV": 0.09, "percent_on_the_guest": 0}, "lowest_empty_orbital": {"eV": 3.39, "percent_on_the_guest": 3}}, "+1": {"is_settled": false, "nearest_atoms_Å": {"O": [1.17, 2.6], "W": [2.23, 2.25]}, "largest_move_of_a_host_atom_Å": 1.6, "the_cell's_moment_μB": 0, "highest_filled_orbital": {"eV": 1.3, "percent_on_the_guest": 30}, "lowest_empty_orbital": {"eV": 3.56, "percent_on_the_guest": 3}}, "0": {"is_settled": false, "nearest_atoms_Å": {"O": [1.26, 2.6], "W": [1.99, 2.1]}, "largest_move_of_a_host_atom_Å": 1.36, "the_cell's_moment_μB": 1, "moment_on_the_guest_μB": 0.43, "highest_filled_orbital": {"eV": 1.16, "percent_on_the_guest": 44}, "lowest_empty_orbital": {"eV": 3.46, "percent_on_the_guest": 1}}}}, "DD-RSH-CAM": {"moments_and_shares": "Hirshfeld's and Voronoi's, in our DFT code", "by_charge": {"+5": {"is_settled": false, "nearest_atoms_Å": {"O": [1.19, 1.21, 1.26], "W": [2.73]}, "largest_move_of_a_host_atom_Å": 0.69, "the_cell's_moment_μB": 0, "highest_filled_orbital": {"eV": 0.16, "percent_on_the_guest": 0}, "lowest_empty_orbital": {"eV": 4.15, "percent_on_the_guest": 0}}, "+3": {"is_settled": false, "nearest_atoms_Å": {"O": [1.2, 1.26, 2.45, 2.61]}, "largest_move_of_a_host_atom_Å": 0.75, "the_cell's_moment_μB": 0, "highest_filled_orbital": {"eV": 0.06, "percent_on_the_guest": 0}, "lowest_empty_orbital": {"eV": 4.15, "percent_on_the_guest": 1}}, "+1": {"is_settled": false, "nearest_atoms_Å": {"O": [1.16, 2.6], "W": [2.22, 2.24]}, "largest_move_of_a_host_atom_Å": 1.64, "the_cell's_moment_μB": 0, "highest_filled_orbital": {"eV": 1.23, "percent_on_the_guest": 33}, "lowest_empty_orbital": {"eV": 4.37, "percent_on_the_guest": 1}}, "0": {"is_settled": false, "nearest_atoms_Å": {"O": [1.26, 2.59], "W": [1.98, 2.1]}, "largest_move_of_a_host_atom_Å": 1.38, "the_cell's_moment_μB": 1, "moment_on_the_guest_μB": 0.46, "highest_filled_orbital": {"eV": 0.87, "percent_on_the_guest": 48}, "lowest_empty_orbital": {"eV": 4.21, "percent_on_the_guest": 1}}}}}, "structure": {"host": {"relaxed_in": "r²SCAN", "relaxed_by": "our DFT code", "cell": {"a": 5.285, "b": 5.195, "c": 7.74, "beta": 91.36}, "sites": [["W", "4e", 0.2458, 0.2352, 0.2141], ["O", "4e", 0.0393, 0.5369, 0.2825], ["O", "4e", 0.2482, 0.1853, 0.494], ["O", "4e", 0.469, 0.5314, 0.7175]], "starting_structure": "a calculated one from the Materials Project"}, "defect_in_r²SCAN": {"supercell_vectors_Å": [[0.0, -10.39, 0.0], [10.571, 0.0, 0.012], [5.093, -5.195, 7.743]], "the_16_nearest_atoms_from_the_guest_by_charge_Å": {"+5": [["O", -0.93, 0.63, -0.52], ["O", 0.85, -0.75, -0.52], ["O", 0.09, 0.1, 1.29], ["W", 1.32, -1.76, 1.67], ["W", -1.7, 1.33, 1.73], ["O", -0.28, -2.47, 1.26], ["O", -0.35, 2.6, 1.22], ["O", -2.49, -0.27, 1.61], ["O", -0.24, -0.32, -2.99], ["O", 2.64, -0.38, 1.63], ["O", 0.21, 2.21, -2.37], ["W", 1.24, -1.32, -2.86], ["W", -1.34, 1.4, -2.77], ["O", 2.38, 2.27, 1.24], ["O", 2.44, 0.01, -2.67], ["O", 0.22, -2.86, -2.21]], "+3": [["O", 1.09, 0.62, -0.17], ["O", -0.01, -0.47, 1.2], ["O", 0.54, -1.12, -2.13], ["O", -1.09, -2.45, -0.33], ["W", 1.82, 0.41, 1.97], ["O", 0.51, 1.91, 1.99], ["O", -0.93, 2.72, -0.28], ["O", 0.03, 1.47, -2.55], ["W", 1.56, 0.52, -2.65], ["W", -1.3, -2.18, 1.81], ["O", -2.62, -1.04, 1.36], ["O", 2.62, -1.06, 1.35], ["W", -0.91, -2.21, -2.07], ["O", -2.2, -0.76, -2.17], ["O", -2.21, 1.53, 1.73], ["O", 0.43, -3.12, 1.66]], "+1": [["O", 0.53, 0.54, 0.93], ["W", 1.11, -1.72, -0.86], ["W", -1.86, 1.22, -0.36], ["O", 1.03, -2.01, 1.32], ["O", 2.51, -0.61, -0.47], ["O", -0.62, 2.49, -0.7], ["O", -1.97, 1.34, 1.38], ["O", -0.57, -2.67, -0.67], ["O", -2.73, -0.55, -0.41], ["O", -1.5, 0.64, -2.39], ["O", 2.06, 1.98, -0.82], ["O", 0.89, -1.3, -2.54], ["O", -0.66, -0.56, 2.97], ["W", 0.86, -1.59, 3.02], ["O", 0.99, 3.27, 1.32], ["O", 2.04, -0.22, 3.17]], "0": [["O", 0.34, 0.83, 0.92], ["W", -1.52, 1.33, 0.01], ["W", 1.07, -1.67, -0.62], ["O", 2.56, -0.46, -0.16], ["O", 1.05, -1.85, 1.55], ["O", -2.66, -0.37, -0.17], ["O", -0.49, -2.62, -0.54], ["O", -1.45, 0.84, -2.17], ["O", 1.01, -1.22, -2.32], ["O", -0.54, 2.76, -0.49], ["O", -1.98, 1.5, 1.71], ["O", 2.16, 2.17, -0.63], ["O", -0.62, -0.44, 3.26], ["W", 0.92, -1.43, 3.26], ["W", 3.71, 0.98, -0.07], ["O", 2.22, -3.09, -0.62]]}}}, "notes": {"on all the methods": ["Charges from +5 to −3 were calculated, in a supercell of 64 atoms whose images lie 10.4 Å apart. There, at one mean-value k-point, away from Γ, VASP relaxed 134 defect structures with PBEsol, and then, with r²SCAN, the best at each charge that the defect held. A relaxation stops, often at its first step in the second functional, once it is predicted to gain under 4 meV more in the first or 8 meV in the second (16 after its first step), and that gain is counted. One that runs out of steps may have up to 50 meV left. The size correction (after Kumagai and Oba) uses a static permittivity of 10 to 61 by axis. Of the structures in PBEsol, 72 began from random places, at charges of +5, +3, +2, +1, 0 and −1, and 16 of these came to no usable end. Where PBEsol left other forms near the best there, the lowest few were relaxed in r²SCAN too. Last, six in PBEsol began from the best structure of a nearby charge. That stage, with its finds carried to nearby charges, lowered the first supercell's own state by 0.14 eV at +2.", "Only its likeliest places and some random ones were calculated, so a lower one may have been missed.", "A guest that takes a host atom's site, and leaves that atom between the others, can count as this defect too, but the search often misses such forms. The values aren't compared with those of the two as separate defects, which may cost less.", "At a charge of +1 it has in effect taken one O's site in the first supercell, so the atom without a site is the host's.", "Only the nearest neighbours are listed, so longer bonds may be left out.", "Every value leaves out spin–orbit coupling, which in r²SCAN narrows the host's gap by 0.05 eV (2%).", "The host was relaxed with its symmetry kept. On a coarser k-mesh that both codes took, VASP's gap with the supercell's PAW files differs from our DFT code's in HSE06 by −0.182 eV (−5.9%), and in DD-RSH-CAM by −0.275 eV (−7.0%). The conduction-band bottom is set by our DFT code's gap, so depths below it from VASP's cells would change by as much against VASP's own.", "DD-RSH-CAM's share of exact exchange comes from the electronic permittivity in r²SCAN, and wasn't made self-consistent. Fitted to the screening in the random-phase approximation on r²SCAN's bands, its inverse range is 1.33 Å⁻¹.", "The search can still miss a lower structure. In 91 settled defects of a random sample, twelve further random starting structures at each charge that they held lowered the least energy at some Fermi level by over 0.1 eV in 11, in r²SCAN's first supercell. The median of those falls was 0.4 eV (17% of the gap), and the largest 1.9 eV. Counting unstable charges too, 27 of 424 states fell by over 0.1 eV. This record's values include no such further random structures.", "At a charge of +2, the stage with random starts replaced the search's earlier state, for a gain of under 0.5 eV. That earlier state didn't go on to any larger supercell or hybrid, where it could be the lower. ", "To scale any error here, 0.1 eV is 3.2% of this crystal's gap in HSE06. The tests and other runs of ours that the methods' notes cite mostly used earlier builds of the programs."], "on r²SCAN": ["Aligned by the mean electrostatic potential, HSE06's valence-band top lies 0.67 eV below r²SCAN's, and its conduction-band bottom 0.33 eV above r²SCAN's, whose gap is 2.10 eV with the supercell's settings. Unless it is said below, a deep level stays put while those edges move, so its depth changes by that edge's shift.", "With r²SCAN, VASP also relaxed the states that are stable or nearly so in a larger supercell, of 160 atoms whose images lie 13.9 Å apart, and corrected them likewise. That changed their energies by +0.38 eV at +5, −0.02 eV at +3, +0.31 eV at +2, −0.21 eV at +1, +0.11 eV at 0 and +0.08 eV at −1. The results include those changes, while the structures are the first cell's. Any other charge takes the change of the nearest one that was repeated. Counting from the valence-band top, the first cell alone gave (+5/+3) unsettled at 1.42 eV; (+3/0) at 2.19 eV. A still larger cell might move (+1/0) by up to as much again, either way.", "The level (+5/+3) is where those two charges cross, but the charge +4 may be stable between them, since its electron might trap itself in so polar a crystal, and no distortion that would trap it was calculated. The charge of +3 may not be stable at all, since the state at a charge of +4 may lie lower. The level (+3/+1) takes more than one electron at once (negative U), and there the charge +2 lies 0.45 eV higher. No negative state was found to be stable in the gap (though the crossing (0/−1) lies only 0.07 eV inside the conduction band).", "At a charge of 0, with one unpaired electron and 85% of the atoms' spin on one O and one N, it has 1 O at 1.28 Å, and one O atom has moved 1.4 Å away from it. At a charge of +1, it has 1 O at 1.20 Å, and one O atom has moved 1.6 Å off its site. At a charge of +3, it has 2 O at 1.27 to 1.29 Å, and one W atom has moved 0.7 Å away from it. At a charge of +5, it has 3 O at 1.24 to 1.30 Å.", "At a charge of −1 it or the atoms near it can rearrange, but the best such structure that was found misses being stable by 0.07 eV where it comes nearest: it has 1 O at 1.35 Å, and one O atom has moved 1.1 Å away from it.", "From its element at 0 K, whatever else that would form, it costs 1.03 eV less.", "At a charge of +1 the defect can capture a hole from the valence-band top, which frees 1.67 eV. Its luminescence isn't settled, since its relaxation energy depends too much on the supercell. The atoms then rearrange, by 17.8 amu^½ Å in mass-weighted distance. An atom moves by 1.5 Å or more, even to the nearest copy of the final structure. Any error in HSE06's gap passes into these energies. This capture is at the level (+2/+1), 1.67 eV above the valence-band top and 1.44 eV below the conduction-band bottom. That isn't among the levels above, since the state at a charge of +2 misses being stable by 0.45 eV where it comes nearest. In that state, with one unpaired electron and 71% of the atoms' spin on one N, it has 1 O at 1.18 Å. The guest has a host atom's site at a charge of +1 but not at +2, so the zero-phonon line and any relaxation energy include that rearrangement, which a capture may not bring about.", "At a charge of +5 the correction for the cell's size is 1.0 eV. It takes the charge as a point, and hasn't been tested here at so high a charge, so what rests on that state is less sure than usual.", "These further numbers aren't settled. With a calculated band mass of 0.77 free-electron masses, a hydrogen-like model would bind the electron at a charge of +4 by roughly 0.32 eV, though it doesn't hold for so tight an orbit.", "N₂ is taken as no richer than at 1000 K and 1 bar, and all else is at 0 K. With the Fermi level less than 0.92 eV above the valence-band top its energy is below zero, so it would form until it had pushed the Fermi level back.", "In such a compound of W, HSE06's gap may be too wide as well as too narrow, and the levels' depths err with it. The edges' error also passes into the formation energies of charged states, and of those with a shallow or localised carrier.", "The chemical potentials rest on energies at 0 K in r²SCAN, by our DFT code, of the elements, the host and any competing phases, each relaxed within its symmetry and searched for lower magnetic states in small cells. Those phases were picked from lists of known and predicted crystals by earlier calculations and learned potentials' estimates, so one may have been missed. Unmeasured cells that seem to be only the host with a little of the guest weren't counted."], "on HSE06": ["Our DFT code then relaxed the perfect cell and seven of the defect's structures in HSE06, on the same lattice. The perfect cell's atoms moved by up to 0.07 Å, which gained 0.28 eV, and the defect's structures were given the same moves beforehand. The valence-band top and the gap of 3.17 eV are HSE06's by our DFT code for the crystal's own cell, whose atoms were relaxed likewise, but on a k-mesh and with its symmetry kept. That widened the gap by 0.06 eV.", "At each structure's end our DFT code searched for a lower electronic state, with the net spin free. The atoms were held in that search, so it can miss a state that is lower only once they have moved. For the states that count it found none more than 0.03 eV lower.", "With r²SCAN, VASP also relaxed the states that are stable or nearly so in a larger supercell, of 160 atoms whose images lie 13.9 Å apart, and corrected them likewise. That changed their energies by +0.38 eV at +5, −0.02 eV at +3, +0.31 eV at +2, −0.21 eV at +1, +0.11 eV at 0 and +0.08 eV at −1. HSE06 wasn't run in that cell, and its energies at those charges are given the same changes. A still larger cell might move a level by up to as much again, either way. Any other charge takes the change of the nearest one that was repeated.", "As the Fermi level rises through the gap, the defect's charge seems to go from +5 to +3, then +1, then 0. (+5/+3) isn't settled: at a charge of +4, its electron might trap itself in so polar a crystal, and no distortion that would trap it was calculated. Whatever that state's energy, the charges +5 and +3 cross 1.47 eV above the valence-band top and 1.69 eV below the conduction-band bottom. The charge of +3 may not be stable at all, since the state at a charge of +4 may lie lower. (+3/+1) isn't settled, and came out 2.24 eV above the valence-band top and 0.92 eV below the conduction-band bottom. It takes more than one electron at once (negative U), and there the charge +2 lies 0.45 eV higher. (+1/0) isn't settled, and came out 2.54 eV above the valence-band top and 0.63 eV below the conduction-band bottom. No negative state was found to be stable in the gap (though the crossing (0/−1) lies only 0.11 eV inside the conduction band).", "Counting from the valence-band top, the study from r²SCAN's energies, in HSE06's gap of 3.10 eV on r²SCAN's structure, has (+5/+3) unsettled at 1.23 eV; (+3/+1) at 2.12 eV; (+1/0) at 2.44 eV.", "At a charge of 0, with one unpaired electron and 84% of the atoms' spin on one N and one O, it has 1 O at 1.26 Å, and one O atom has moved 1.4 Å away from it. At a charge of +1, it has 1 O at 1.17 Å, and one O atom has moved 1.6 Å off its site. At a charge of +3, it has 2 O at 1.23 to 1.27 Å, and one W atom has moved 0.8 Å away from it. At a charge of +5, it has 3 O at 1.22 to 1.26 Å.", "At a charge of −1 it can rearrange, but the best such structure that was found misses being stable by 0.11 eV where it comes nearest: it has 1 O at 1.32 Å, and one O atom has moved 1.1 Å away from it.", "The defect's own relaxation in HSE06 gained 0.32 eV at +5, 0.17 eV at +3, 0.32 eV at +2, 0.13 eV at +1, 0.11 eV at 0 and 0.08 eV at −1.", "The following capture's numbers are only for information, and aren't settled, since one of its two states isn't counted as stable. At a charge of +1 the defect can capture a hole from the valence-band top, which frees 1.80 eV. Its luminescence isn't settled, since its relaxation energy depends too much on the supercell, so these numbers are only for information. The atoms then rearrange, by 18.3 amu^½ Å in mass-weighted distance, and give 0.90 eV to phonons, so the emission peaks at 0.90 eV. That relaxation includes its change of −0.51 eV from the first supercell to the larger one in r²SCAN, since that cell changed the two charges' energies unequally. Of the first supercell's 1.41 eV, 0.40 eV is the correction for the cell's size, mostly for the ions' polarisation beyond it. The motion and its forces are only those within the cell. An atom moves by 1.5 Å or more, even to the nearest copy of the final structure. Any error in HSE06's gap passes into these energies. So this capture's relaxation probably includes a step from one well to another, which one pair of parabolas doesn't describe, and no phonon energy, Huang–Rhys factor, barrier or width is given. This capture is at the level (+2/+1), 1.80 eV above the valence-band top and 1.37 eV below the conduction-band bottom. That isn't among the levels above, since the state at a charge of +2 misses being stable by 0.45 eV where it comes nearest. In that state, with one unpaired electron and 66% of the atoms' spin on one N, it has 1 O at 1.15 Å. The guest has a host atom's site at a charge of +1 but not at +2, so the zero-phonon line and any relaxation energy include that rearrangement, which a capture may not bring about.", "At a charge of +5 the correction for the cell's size is 0.3 eV. It takes the charge as a point, and hasn't been tested here at so high a charge, so what rests on that state is less sure than usual.", "In such a compound of W, HSE06's gap may be too wide as well as too narrow, and the levels' depths err with it.", "The search can miss holes that are trapped on separate anions, and the hybrid was given a further start for them only where its notes say so, on one choice of atoms. So a state with several holes may lie lower than any here, by some tenths of an eV or more, which would move or add levels on the valence band's side."], "on DD-RSH-CAM": ["Our DFT code then relaxed the perfect cell and seven of the defect's structures in DD-RSH-CAM, on the same lattice. The perfect cell's atoms moved by up to 0.17 Å, which gained 1.22 eV, and the defect's structures were given the same moves beforehand. The valence-band top and the gap of 3.86 eV are DD-RSH-CAM's by our DFT code for the crystal's own cell, whose atoms were relaxed likewise, but on a k-mesh and with its symmetry kept. That narrowed the gap by 0.04 eV. DD-RSH-CAM's share of exact exchange falls from 100% at short range to 19% at long range, which is the inverse of the crystal's electronic permittivity, and is half way between at 0.4 Å. Where a band edge is made of d levels whose shell isn't full, DD-RSH-CAM's gap can be far too wide: by 1 to 3 eV in the monoxides from MnO to NiO (Liu et al., 2020, J. Phys.: Condens. Matter 32, 015502). In our tests it is 0.7 eV too wide in TiO₂, whose shell is empty, and in LiCoO₂, whose cobalt has no moment, it is 6.5 eV where HSE06 gives 4.2.", "At each structure's end our DFT code searched for a lower electronic state, with the net spin free. The atoms were held in that search, so it can miss a state that is lower only once they have moved. For the states that count it found none more than 0.03 eV lower.", "With r²SCAN, VASP also relaxed the states that are stable or nearly so in a larger supercell, of 160 atoms whose images lie 13.9 Å apart, and corrected them likewise. That changed their energies by +0.38 eV at +5, −0.02 eV at +3, +0.31 eV at +2, −0.21 eV at +1, +0.11 eV at 0 and +0.08 eV at −1. DD-RSH-CAM wasn't run in that cell, and its energies at those charges are given the same changes. A still larger cell might move a level by up to as much again, either way. Any other charge takes the change of the nearest one that was repeated.", "As the Fermi level rises through the gap, the defect's charge seems to go from +5 to +3, then +1, then 0. (+5/+3) isn't settled: at a charge of +4, its electron might trap itself in so polar a crystal, and no distortion that would trap it was calculated. Whatever that state's energy, the charges +5 and +3 cross 2.10 eV above the valence-band top and 1.76 eV below the conduction-band bottom. The charge of +3 may not be stable at all, since the state at a charge of +4 may lie lower. (+3/+1) isn't settled, and came out 2.85 eV above the valence-band top and 1.01 eV below the conduction-band bottom. It takes more than one electron at once (negative U), and there the charge +2 lies 0.34 eV higher. (+1/0) isn't settled, and came out 3.01 eV above the valence-band top and 0.85 eV below the conduction-band bottom. No negative state was found to be stable in the gap (though the crossing (0/−1) lies only 0.01 eV inside the conduction band).", "Counting from the valence-band top, the study from r²SCAN's energies, in HSE06's gap of 3.1 eV, has (+5/+3) unsettled at 1.23 eV; (+3/+1) at 2.12 eV; (+1/0) at 2.44 eV. That puts (+3/+1) 0.99 eV and (+1/0) 0.66 eV below HSE06's conduction-band bottom.", "At a charge of 0, with one unpaired electron and 87% of the atoms' spin on one N and one O, it has 1 O at 1.26 Å, and one O atom has moved 1.4 Å away from it. At a charge of +1, it has 1 O at 1.16 Å, and one O atom has moved 1.6 Å off its site. At a charge of +3, it has 2 O at 1.20 to 1.26 Å, and one W atom has moved 0.7 Å away from it. At a charge of +5, it has 3 O at 1.19 to 1.26 Å.", "At a charge of −1 it can rearrange, but the best such structure that was found misses being stable by 0.01 eV where it comes nearest: it has 1 O at 1.31 Å, and one O atom has moved 1.1 Å away from it.", "The defect's own relaxation in DD-RSH-CAM gained 1.27 eV at +5, 0.65 eV at +3, 1.16 eV at +2, 0.95 eV at +1, 0.59 eV at 0 and 0.38 eV at −1.", "The following capture's numbers are only for information, and aren't settled, since one of its two states isn't counted as stable. At a charge of +1 the defect can capture a hole from the valence-band top, which frees 2.51 eV. Its luminescence isn't settled, since its relaxation energy depends too much on the supercell, so these numbers are only for information. The atoms then rearrange, by 18.7 amu^½ Å in mass-weighted distance, and give 1.17 eV to phonons, so the emission peaks at 1.34 eV. That relaxation includes its change of −0.51 eV from the first supercell to the larger one in r²SCAN, since that cell changed the two charges' energies unequally. Of the first supercell's 1.68 eV, 0.36 eV is the correction for the cell's size, mostly for the ions' polarisation beyond it. The motion and its forces are only those within the cell. An atom moves by 1.5 Å or more, even to the nearest copy of the final structure. Any error in DD-RSH-CAM's gap passes into these energies. So this capture's relaxation probably includes a step from one well to another, which one pair of parabolas doesn't describe, and no phonon energy, Huang–Rhys factor, barrier or width is given. This capture is at the level (+2/+1), 2.51 eV above the valence-band top and 1.35 eV below the conduction-band bottom. That isn't among the levels above, since the state at a charge of +2 misses being stable by 0.34 eV where it comes nearest. In that state, with one unpaired electron and 69% of the atoms' spin on one N, it has 1 O at 1.14 Å. The guest has a host atom's site at a charge of +1 but not at +2, so the zero-phonon line and any relaxation energy include that rearrangement, which a capture may not bring about.", "At a charge of +5 the correction for the cell's size is 0.3 eV. It takes the charge as a point, and hasn't been tested here at so high a charge, so what rests on that state is less sure than usual.", "The search can miss holes that are trapped on separate anions, and the hybrid was given a further start for them only where its notes say so, on one choice of atoms. So a state with several holes may lie lower than any here, by some tenths of an eV or more, which would move or add levels on the valence band's side."]}, "run_times": ["HSE06 single point, with a search for lower states, in our DFT code, 2 runs (64 to 65 atoms): 358 to 499 s each on 8 vCPUs (AMD EPYC, Intel Xeon).", "HSE06 relaxation, with a search for lower states, in our DFT code, 9 runs (64 to 65 atoms): 196 to 2,887 s each on 8 vCPUs (AMD EPYC, Intel Xeon).", "HSE06 band edges of the host in our DFT code (16 atoms): 20 s on 16 vCPUs (AMD EPYC).", "HSE06 relaxation of the host's own cell in our DFT code (16 atoms): 77 s on 8 vCPUs (AMD EPYC).", "HSE06 band edges of the host in our DFT code (16 atoms): 58 s on 8 vCPUs (Intel Xeon).", "DD-RSH-CAM single point, with a search for lower states, in our DFT code, 2 runs (64 to 65 atoms): 432 to 504 s each on 8 vCPUs (AMD EPYC).", "DD-RSH-CAM relaxation, with a search for lower states, in our DFT code, 10 runs (64 to 65 atoms): 326 to 3,029 s each on 8 vCPUs (AMD EPYC).", "DD-RSH-CAM band edges of the host in our DFT code (16 atoms): 30 s on 16 vCPUs (AMD EPYC).", "DD-RSH-CAM relaxation of the host's own cell in our DFT code (16 atoms): 395 s on 8 vCPUs (Intel Xeon).", "DD-RSH-CAM band edges of the host in our DFT code (16 atoms): 154 s on 8 vCPUs (Intel Xeon).", "HSE06 single point of a reference in our DFT code (2 atoms): 6 s on 8 vCPUs (AMD EPYC).", "r²SCAN single point, with a search for lower states, in our DFT code, 5 runs (64 to 65 atoms): 38 to 139 s each on 8 vCPUs (AMD EPYC, Intel Xeon).", "r²SCAN single point of a reference in our DFT code (2 atoms): 3 s on 8 vCPUs (AMD EPYC).", "G₀W₀ of the host in our DFT code (16 atoms): 9 s on 16 vCPUs (AMD EPYC).", "G₀W₀ of a doped supercell in our DFT code, 2 runs (65 atoms): 139 to 176 s each on 16 vCPUs (AMD EPYC)."]}